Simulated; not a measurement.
{"formula": "La2NiN3", "space_group": "Immm", "property": "relaxed structure and formation energy", "method": {"name": "r²SCAN", "program": "dft", "known_error": "On magnetic metals in our tests, it missed measured formation enthalpies by 0.08 eV per atom and volumes by 2% on average. Its competing phases and elements may have used one too. Put on one zero, their energies agreed within 0.13 meV per atom in nine of ten, but about one magnetic run in fifty ended in another state."}, "notes": ["A learned potential took the relaxation's first steps, and DFT finished it. No distortion of lower symmetry was looked for, except any that an order of spins or orbitals brings, so the crystal may be unstable against one.", "The hull is built from a list of measured and predicted phases of these elements, in the same method. Most of those were relaxed by a learned potential and then loosely by DFT, which in a few left the potential's cell as it was.", "In our tests the cohesive energies of 22 transition metals missed by 0.4 eV per atom on average, and a compound carries its elements' errors in proportion.", "The states at the Fermi level are averaged over about 0.1 eV.", "A label such as N1 counts that element's sites, in the structure's order.", "The formation energy is relative to double hcp La, ferromagnetic fcc Ni and N₂ molecules.", "Our list of phases has no other structure of this formula, so none was compared.", "r²SCAN can give a metal moments that are too large, or that the real one lacks, and can choose the wrong order."], "values": {"formation_energy_eV_per_atom": -1.023, "energy_above_hull_meV_per_atom": 23, "cohesive_energy_eV_per_atom": 5.5, "band_gap_eV": 0.0, "states_at_fermi_level_per_eV_per_atom": 0.23, "unenhanced_sommerfeld_coefficient_mJ_per_K2_per_mol_of_atoms": 0.55, "density_g_per_cm3": 7.12, "volume_Å3_per_atom": 14.72, "magnetic_order": "ferromagnetic", "kind_of_order_is_decided_in_this_method": true, "net_moment_μB_per_formula_unit": 1.02, "dimensions_of_bonding": 3, "is_polar": false, "nearest_neighbours_Å": {"Ni–N": 1.87, "La–N": 2.45}, "neighbours": {"La": "7 N (1 at 2.45 and 6 at 2.64 Å), 4 Ni at 3.24 Å and 9 La at 3.70 to 3.75 Å", "Ni": "4 N (2 at 1.87 and 2 at 2.02 Å) and 8 La at 3.24 Å", "N1": "2 Ni at 1.87 Å (180° apart) and 4 La at 2.64 Å", "N2": "1 Ni at 2.02 Å and 5 La (1 at 2.45 and 4 at 2.64 Å)"}, "shortest_distances_of_other_pairs_Å": {"Ni–Ni": 3.72}, "lowest_mixture_of_other_formulas": [{"formula": "La2NiN2", "space_group": "I4/mmm", "share_of_atoms": 0.833, "formation_energy_eV_per_atom": -1.252, "structure_is_from": "Alexandria"}, {"formula": "N2", "space_group": "Pa-3", "share_of_atoms": 0.167, "formation_energy_eV_per_atom": -0.016, "structure_is_from": "the Materials Project"}], "energy_above_that_mixture_meV_per_atom": 23}, "structure": {"cell": {"a": 3.722, "b": 3.737, "c": 12.699}, "sites": [["La", "4i", 0, 0, 0.3523], ["Ni", "2a", 0, 0, 0], ["N", "2d", 0.5, 0, 0.5], ["N", "4i", 0, 0, 0.1591]], "relaxed_in": "r²SCAN", "before_relaxation": {"source": "a calculated one, made by putting other elements into a structure from the Materials Project or the Crystallography Open Database and relaxing it with the learned potential PET-OMat", "space_group": "Immm", "cell": {"a": 3.693, "b": 3.75, "c": 12.759}, "sites": [["La", "4i", 0, 0, 0.3535], ["Ni", "2a", 0, 0, 0], ["N", "2d", 0.5, 0, 0.5], ["N", "4i", 0, 0, 0.159]]}}, "notes_on_the_results": {"notes": ["Through its 7 N, La shares faces with 2 La, edges with 7 La and 4 Ni, and corners with 6 La and 1 Ni. Through its 4 N, Ni shares edges with 8 La, and corners with 2 La and 2 Ni (Ni–N–Ni 180°).", "Its electrons could fill whole bands, but these overlap the next by at least 1.12 eV."]}, "run_times": {"relaxation_and_ground_state": ["r²SCAN single point, 5 runs (6 atoms): from 9 s (100 k-points, spin-polarised) to 48 s (1,024 k-points, spin-polarised) on 4 vCPUs (AMD EPYC), summing to 95 s.", "r²SCAN single point, 7 runs (spin-polarised): from 11 s (12 atoms, 288 k-points, light settings) to 22 s (24 atoms, 144 k-points, light settings) on 16 vCPUs (AMD EPYC), summing to 1.7 min.", "r²SCAN relaxation, 2 runs (spin-polarised): 12 s (6 atoms, 400 k-points, 6 steps) and 19 s (12 atoms, 512 k-points, 4 steps) on 16 vCPUs (AMD EPYC).", "r²SCAN single point with band energies (6 atoms, 1,024 k-points, bands at 391 k-points, spin-polarised): 21 s on 16 vCPUs (AMD EPYC).", "Together these used 47 vCPU-minutes."]}}